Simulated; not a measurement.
{"material": "Fm-3m NiSi₂(110) on P4/mmm CoPt(100)", "family": "joints between two conductors", "design": {"substrate": "CoPt", "film": "NiSi2", "fit": 1}, "method": "One abrupt interface between two stoichiometric slabs in vacuum, at 0 K, with the film strained to the substrate. Indices are on the axes of each space group's standard setting. Each crystal was relaxed beforehand in r²SCAN+rVV10 in VASP. The learned potential PET-MAD ranked its faces and endings, and with D3 chose the arrangement, and but for magnetic metals and some other magnets set the film's thinning and inner displacements and each slab's far face, which DFT holds as they are. r²SCAN+rVV10 in our DFT code (PAW, 480 eV, dipole correction) relaxed up to 6 Å on each side of the interface, and the same atoms of each slab alone, for up to three pairs of endings. The values are those of the pair with the highest work of separation less the cost of its two cuts, which is the potential's less what the bare slabs gain in DFT.", "check_against_measurements": {"summary": "The works were compared with published values for 30 pairs. The 6 pairs of solid elements, whose values rest on estimated surface energies, were 0.27 J/m² off (root mean square), but the 24 of a metal on a carbide, nitride or boride, mostly measured as liquid drops and then raised by 28% (the median by which the solid metals' calculated surface energies exceed their liquids' measured surface tensions), were 1.3 J/m² too high on average, and their differences hardly beat predicting none (1.15 against 1.26 J/m²). The work functions of 41 faces, nearly all of elements, were 0.31 eV off, and 0.11 eV too low on average. Works between other compounds, and the distance, are unchecked. About a fifth of the library was added after this comparison: most of its magnets, ordered alloys and semimetals, every crystal of over 24 atoms, and those with Pr, Nd or a noble gas.", "properties": {"work of separation": {"bar": "missed, with an error in a change of 1.18 J/m², against a bar of 0.45 and 1.44 for predicting no change", "least_change_taken_as_resolved": "1.45 J/m²"}, "contact potential": {"bar": "missed, with an error in a change of 0.41 eV, against a bar of 0.30 and 0.82 for predicting no change", "least_change_taken_as_resolved": "0.45 eV"}}}, "warnings": ["Nothing tests how far the two crystals would react in time, or whether this interface could be grown. Other faces, endings or oxygen contents can give very different values."], "substrate": {"formula": "CoPt", "space_group": "P4/mmm", "lattice_lengths_A": [2.672, 2.672, 3.711], "face": "(100)", "cells_in_the_ending": 1, "outer_planes_before_relaxing": "Pt, Co at 1.3 Å, Pt at 2.7 Å", "on_the_relaxed_bare_face": "each element's outermost atom lies at a depth of 0.0 Å for Pt and 1.3 Å for Co", "bare_work_function_eV": 4.72}, "film": {"formula": "NiSi2", "space_group": "Fm-3m", "lattice_lengths_A": [5.375, 5.375, 5.375], "face": "(110)", "cells_in_the_ending": 1, "outer_planes_before_relaxing": "NiSi₂, NiSi₂ at 1.9 Å", "on_the_relaxed_bare_face": "each element's outermost atom lies at a depth of 0.0 Å for Si and 0.1 Å for Ni", "note": "The lattice lengths are the unstrained crystal's, and the bare levels the strained film's.", "bare_work_function_eV": 4.64}, "fit": "1 cell of NiSi₂(110) on 2 of CoPt(100), with [1-10] along [001], in 19.8 Å² and 41 atoms; the film is strained by −0.6% and −2.4% in the plane and +1.2% along its normal", "values": {"work_of_separation_J_per_m2": 4.13, "shortest_distance_across_A": 2.48, "contact_potential_eV": -0.08}, "standard_errors": {"work_of_separation_J_per_m2": 0.46, "contact_potential_eV": 0.12, "shortest_distance_across_A": 0.12}, "definitions": {"work_of_separation_J_per_m2": "The energy to part the interface into two relaxed slabs, with the film still strained.", "shortest_distance_across_A": "The shortest distance between an atom of the substrate and one of the film.", "contact_potential_eV": "The film's work function less the substrate's, on the bare faces that join.", "standard_errors": "Rough allowances for tied endings, a field in a slab, charge in r²SCAN's bands or a semimetal's gap on the k-mesh. They aren't statistical, and leave out the method's own error."}, "search": ["the learned potential PET-MAD, with D3's dispersion, relaxed 32 placings of 2 pairs of endings, and has a work of separation of 4.72 J/m² for this one", "CoPt ends, before relaxing and in one cell of its face, in Pt, Co at 1.3 Å, Pt at 2.7 Å", "NiSi₂ ends, before relaxing and in one cell of its face, in NiSi₂, NiSi₂ at 1.9 Å", "CoPt's (100) is (110) on the fcc-like axes that are often used for it", "the potential has no spin, and was given Ni in place of Co", "in the search, ferromagnetic CoPt kept its bulk's structure throughout"], "other_endings": ["in the same DFT with CoPt ending in Co, Pt at 1.3 Å, Co at 2.7 Å, which ranks 0.66 J/m² behind: contact potential +0.17 eV and work of separation 3.21 J/m², with a bare work function of 4.48 eV for CoPt and Si–Co nearest across (its joined cell's furthest atom, of Co, moved 0.14 Å)", "another pair of endings ties with the first, in this ranking or in the potential's alone, so its values could have come first"], "bonding": "shortest distance across 2.48 Å (Si–Pt, the film's atom first); contacts within 1.17 times their covalent radii and 0.7 Å of both atoms' shortest: Si–Pt 20.2 per nm² at 2.48 Å, Ni–Pt 10.1 per nm² at 2.51 Å", "structure": {"cell_A": [[0.0, 3.711, 0.0], [-5.344, 0.0, 0.0], [0.0, 0.0, 38.4]], "symbols": "Co Pt Co Pt Co Pt Co Pt Co Pt Co Pt Co Pt Co Pt Co Pt Co Pt Ni Si Si Ni Si Si Ni Si Si Ni Si Si Ni Si Si Ni Si Si Ni Si Si", "substrate_atoms": 20, "positions_from_the_learned_potential_A": [[-2.67, 0.0, 6.52], [-1.34, 1.86, 7.86], [-2.67, 0.0, 9.19], [-1.34, 1.86, 10.53], [-2.67, 0.0, 11.86], [-1.34, 1.86, 13.2], [-2.67, 0.0, 14.54], [-1.34, 1.86, 15.87], [-2.67, 0.0, 17.21], [-1.34, 1.86, 18.54], [0.0, 0.0, 6.52], [-4.01, 1.86, 7.86], [0.0, 0.0, 9.19], [-4.01, 1.86, 10.53], [0.0, 0.0, 11.86], [-4.01, 1.86, 13.2], [0.0, 0.0, 14.54], [-4.01, 1.86, 15.87], [0.0, 0.0, 17.21], [-4.01, 1.86, 18.54], [-2.67, 1.86, 31.77], [-1.24, 3.71, 31.87], [-4.11, 3.71, 31.88], [-0.0, 3.7, 29.81], [-3.99, 1.85, 29.96], [-1.35, 1.85, 29.96], [-2.67, 1.85, 27.99], [-1.33, 3.7, 27.99], [-4.01, 3.7, 27.99], [-5.34, 3.7, 26.09], [-3.98, 1.84, 26.09], [-1.36, 1.84, 26.09], [-2.67, 1.85, 24.23], [-1.31, 3.7, 24.15], [-4.03, 3.7, 24.15], [-5.34, 3.7, 22.24], [-4.02, 1.85, 22.32], [-1.33, 1.85, 22.32], [-2.67, 1.85, 20.63], [-1.27, 3.71, 20.13], [-4.08, 3.71, 20.12]], "relaxed_positions_A": [[-2.67, 0.0, 6.52], [-1.34, 1.86, 7.86], [-2.67, 0.0, 9.19], [-1.34, 1.86, 10.53], [-2.67, 0.0, 11.86], [-1.34, 1.86, 13.2], [-2.67, -0.0, 14.5], [-1.34, 1.85, 15.86], [-2.67, -0.0, 17.13], [-1.32, 1.85, 18.53], [0.0, 0.0, 6.52], [-4.01, 1.86, 7.86], [0.0, 0.0, 9.19], [-4.01, 1.86, 10.53], [0.0, 0.0, 11.86], [-4.01, 1.86, 13.2], [-0.0, -0.0, 14.53], [-4.01, 1.85, 15.86], [-0.0, -0.0, 17.13], [-4.02, 1.85, 18.53], [-2.68, 1.86, 31.82], [-1.24, 3.71, 31.93], [-4.11, 3.71, 31.93], [-0.0, 3.71, 29.86], [-3.99, 1.85, 30.01], [-1.35, 1.85, 30.01], [-2.67, 1.85, 28.05], [-1.33, 3.7, 28.04], [-4.01, 3.7, 28.05], [-5.34, 3.7, 26.15], [-3.98, 1.85, 26.15], [-1.36, 1.85, 26.15], [-2.67, 1.85, 24.29], [-1.31, 3.7, 24.2], [-4.03, 3.7, 24.2], [-5.34, 3.7, 22.28], [-4.0, 1.85, 22.36], [-1.34, 1.85, 22.36], [-2.67, 1.85, 20.65], [-1.28, 3.71, 20.18], [-4.07, 3.71, 20.18]], "largest_force_eV_per_A": 0.034}, "run_times": ["structure search with the learned potential PET-MAD and D3 (41 atoms): 116 s on 16 vCPUs (AMD EPYC).", "r²SCAN+rVV10 relaxation of a slab in our DFT code, 5 runs (20 to 41 atoms): 22 to 334 s each on 16 vCPUs (AMD EPYC, Intel Xeon).", "r²SCAN+rVV10 single point of a slab in our DFT code, 5 runs (20 to 41 atoms): 31 to 346 s each on 16 vCPUs (AMD EPYC)."]}